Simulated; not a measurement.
{"formula": "NiFe2O4", "space_group": "Imma", "property": "relaxed structure and ground state", "method": {"name": "r²SCAN+D4", "program": "dft", "in_general": "The crystal is relaxed with density functional theory in a plane-wave PAW code, using r²SCAN+D4, with spin. That is r²SCAN, a meta-GGA functional, with the D4 correction for dispersion forces. DFT starts from a learned potential's guess (PET-MAD or PET-OMat) where that lies near the starting structure, and from the starting structure too where the guess goes far. A few collinear magnetic orders are tried wherever a moment survives, and the relaxation keeps the starting symmetry unless such an order lowers it. All this is at 0 K, for perfectly ordered crystals, without zero-point energy, spin–orbit coupling or a Hubbard U. D4 adds an attraction between pairs of atoms, whose strength goes by their elements, their numbers of neighbours and their estimated charges, and a term for triples. For many elements the pairs' strength can change abruptly with the number of neighbours, which put steps of up to 40 meV per atom in the energies of their measured crystals as we scaled the cells. Such steps turned up with Be, Na, Mg, K, Ca, Cr, Mn, Fe, Co, Ni, Rb, Sr, Tc, Ru, Pd, In, Sn, Cs, Ba, Eu, Re, Os, Tl and Pb, though seldom with some of them. Smaller ones, of up to about 7 meV per atom, also turned up with some of the other elements, most often Mo and W.", "caveats": ["The real crystal is a cubic inverse spinel, with Ni and Fe mixed on the octahedral sites. This is an ordered model of it, in Imma, whose a and b axes lie at 45° to the cube's."]}, "notes": ["The dispersion term of r²SCAN+D4 can change abruptly with an atom's number of neighbours. As we scaled measured crystals' cells, this put steps of up to 39 meV per atom in the energies of some with Fe, and of up to 12 meV per atom in the energies of some with Ni. We didn't check this crystal or its elements' references for such a step. One could make its cell and energy wrong."], "structure": {"cell": {"a": 5.941, "b": 5.868, "c": 8.28}, "sites": [["Ni", "4a", 0, 0, 0], ["Fe", "4c", 0.25, 0.25, 0.25], ["Fe", "4e", 0, 0.25, 0.6211], ["O", "8h", 0, 0.0121, 0.2476], ["O", "8i", 0.2404, 0.25, 0.0077]], "relaxed_in": "r²SCAN+D4", "starting_structure": "a calculated one from the Materials Project", "before_relaxation": {"space_group": "Imma", "cell": {"a": 5.878, "b": 5.881, "c": 8.26}, "sites": [["Ni", "4a", 0, 0, 0], ["Fe", "4c", 0.25, 0.25, 0.25], ["Fe", "4e", 0, 0.25, 0.6225], ["O", "8h", 0, 0.0135, 0.2477], ["O", "8i", 0.2404, 0.25, 0.0084]]}}, "values": {"volume_Å3_per_atom": 10.31, "density_g_per_cm3": 5.39, "formation_energy_eV_per_atom": -1.628, "band_gap_eV": 0.73, "least_direct_gap_eV": 0.94, "magnetic_order": "ferrimagnetic", "net_spin_moment_μB_per_formula_unit": 2.0, "largest_atomic_spin_moment_μB": 3.83}, "notes_on_the_results": {"notes": ["Relaxed NiFe₂O₄: space group Imma, 14 atoms in the primitive cell, 10.31 Å³ per atom, 5.39 g/cm³", "Neighbours: Ni has 6 O at 2.05 Å [NiO₆ octahedron, angles 87 to 93°]. Fe1 has 6 O (2 at 2.01 and 4 at 2.04 Å) [FeO₆ octahedron, angles 86 to 94°]. Fe2 has 4 O at 1.88 Å [FeO₄ tetrahedron]. O1 has 3 Fe (1 at 1.88 and 2 at 2.04 Å) and 1 Ni at 2.05 Å. O2 has 2 Fe at 1.88 and 2.01 Å and 2 Ni at 2.05 Å. The shortest Ni–Ni distance is 2.93 Å, Ni–Fe 2.94 Å and Fe–Fe 2.97 Å.", "Formation energy: −1.628 eV per atom, from ferromagnetic fcc Ni (space group Fm-3m), ferromagnetic bcc Fe (space group Im-3m) and O₂ molecules.", "Magnetism: ferrimagnetic, with a net moment of 2.00 μB per formula unit (μ₀M = 0.323 T). Spins are parallel out to 2.97 Å, and opposed in all of the Fe1–Fe2 pairs at 3.41 Å and in all at 3.46 Å. The moments within atomic spheres, whose radii are about 0.4 of each atom's shortest bond and so grow with it, are Ni 1.56, Fe1 3.83, Fe2 −3.55, O1 0.10, O2 0.04 μB.", "This is the lowest state found from 19 collinear starts. On the structure relaxed from parallel spins, rougher runs with fewer k-points give the states these energies in meV per Ni or Fe atom, by the share of pairs that are opposed: this order (none of Fe1–Ni at 2.95 Å, all of Fe1–Fe2 at 3.44 Å and all of Fe2–Ni at 3.47 Å), −290; half of Fe1–Ni at 2.95 Å, all of Fe1–Fe2 at 3.44 Å and half of Fe2–Ni at 3.47 Å, −238; half of Fe1–Ni at 2.95 Å, half of Fe1–Fe2 at 3.44 Å and all of Fe2–Ni at 3.47 Å, −195; all of Fe1–Ni at 2.95 Å, all of Fe1–Fe2 at 3.44 Å and none of Fe2–Ni at 3.47 Å, −188; Fe opposed to Ni (all of Fe1–Ni at 2.95 Å, none of Fe1–Fe2 at 3.44 Å and all of Fe2–Ni at 3.47 Å), −96; parallel, 0. With each relaxed and with the full k-points, this state lies 300 meV per Ni or Fe atom below parallel spins. The list leaves out further states, from −182 up.", "Band gap (r²SCAN+D4): 0.73 eV, from the top of the valence bands at Γ in the majority spin to the bottom of the conduction bands at Γ in the other. The least direct gap within one spin is 0.94 eV, at the zone-boundary point k = (0, 0, 1). Here k is in the reciprocal axes of the conventional cell."]}, "run_times": {"this_calculation": ["r²SCAN+D4 single point, 20 runs: from 7 s (14 atoms, 72 k-points, light settings) to 77 s (28 atoms, 36 k-points, spin-polarised, light settings) on 4 vCPUs, summing to 11 min.", "r²SCAN+D4 single point, 3 runs (14 atoms, spin-polarised): from 24 s (384 k-points) to 77 s (300 k-points) on 16 vCPUs (Intel Xeon), summing to 2.2 min.", "r²SCAN+D4 relaxation, 2 runs (14 atoms, 5×5×5 k-mesh, spin-polarised): 2.1 min (6 steps) and 6.1 min (27 steps) on 16 vCPUs (Intel Xeon).", "r²SCAN+D4 single point with band energies, 2 runs (14 atoms, 300 k-points, spin-polarised): 17 s (bands at 16 k-points) and 28 s (bands at 153 k-points) on 16 vCPUs (Intel Xeon).", "Together these used 3.7 vCPU-hours."]}}